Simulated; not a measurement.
{"formula": "Ba2Si5N8", "space_group": "Pmn2_1", "property": "Seebeck coefficient against doping and temperature", "of": {"carriers": "electrons"}, "method": {"name": "Boltzmann equation at a constant relaxation time, on r²SCAN's bands with spin–orbit coupling", "program": "The DFT code and BoltzTraP2 26.3.1", "known_error": "In our only tests with gaps over 1 eV in r²SCAN, on three oxides and TiCoSb, whose gaps reach 2.2 eV, it fell short of all 14 measured coefficients, typically by a third. Our checks add no k-points between the lines that a note describes, so a value can occasionally be off by several times what they show, above all where many bands cross near an edge, as in a supercell."}, "notes": ["Each mass is that of one parabolic band with as many electrons and the same conductivity or Seebeck coefficient.", "The values without an axis are for grains of all orientations side by side.", "While one sign of carrier conducts, the coefficient depends on how the relaxation time changes with energy, and not on its length. The second set of values has scattering in proportion to the density of states, which in doped crystals missed measurements by more, nearly always falling short, and sometimes had the wrong sign.", "The highest power factor is sought among the dopings of 10¹⁷ to 10²¹ per cm³ that give the coefficient the carriers' own sign, and leave the Fermi level within 0.5 eV of the gap.", "Doping only moves the Fermi level in the static crystal's bands, which is crude at 10²¹ per cm³. Phonon drag and polarons are left out, and whether the crystal can be so doped or so heated isn't calculated.", "The remaining notes are on the crystal's structure and ground state.", "The gap in r²SCAN is typically 20 to 30% too narrow, by our tests."], "structure": {"cell": {"a": 5.784, "b": 6.968, "c": 9.387}, "sites": [["Ba", "2a", 0, 0.1201, 0], ["Ba", "2a", 0, 0.1442, 0.3676], ["Si", "2a", 0, 0.5804, 0.9072], ["Si", "2a", 0, 0.6001, 0.4712], ["Si", "2a", 0, 0.9475, 0.6903], ["Si", "4b", 0.2493, 0.6639, 0.1887], ["N", "2a", 0, 0.4235, 0.6031], ["N", "2a", 0, 0.5818, 0.0973], ["N", "2a", 0, 0.8014, 0.8386], ["N", "2a", 0, 0.8242, 0.5327], ["N", "4b", 0.2383, 0.0947, 0.6982], ["N", "4b", 0.2469, 0.554, 0.3611]], "relaxed_in": "r²SCAN", "starting_structure": "a calculated one from the Materials Project"}, "values": {"net_doping_per_cm3": [1e+18, 1e+19, 1e+20, 1e+21], "seebeck_coefficient_microvolt_per_K": {"300 K": [-589, -391, -196, -46], "600 K": [-662, -463, -266, -88], "900 K": [-704, -505, -308, -121]}, "seebeck_coefficient_with_scattering_by_density_of_states_microvolt_per_K": {"300 K": [-568, -370, -176, -43], "600 K": [-641, -443, -247, -73], "900 K": [-681, -483, -286, -97]}, "seebeck_coefficient_by_axis_microvolt_per_K": {"a": {"300 K": [null, null, null, -55], "600 K": [null, null, null, -99], "900 K": [null, null, null, -129]}, "b": {"300 K": [-572, -374, -174, 2], "600 K": [-616, -418, -218, -39], "900 K": [-651, -452, -254, -86]}, "c": {"300 K": [null, null, null, -44], "600 K": [null, null, -263, -86], "900 K": [-700, -502, -304, -119]}}, "conductivity_over_relaxation_time_1e18_per_ohm_m_s": {"300 K": [null, null, null, 22], "600 K": [null, null, null, 22], "900 K": [0.022, 0.22, 2.2, 22]}, "conductivity_over_relaxation_time_by_axis_1e18_per_ohm_m_s": {"a": {"300 K": [null, null, null, 21], "600 K": [null, null, null, 22], "900 K": [null, null, null, 22]}, "b": {"300 K": [0.0064, 0.063, 0.63, 2.5], "600 K": [0.0051, 0.051, 0.49, 2.5], "900 K": [0.0041, 0.041, 0.39, 2.5]}, "c": {"300 K": [null, null, null, 43], "600 K": [null, null, 4.4, 43], "900 K": [0.043, 0.43, 4.3, 43]}}, "fermi_level_above_the_conduction_band_bottom_eV": {"300 K": [-0.12, -0.06, 0.01, 0.19], "600 K": [-0.28, -0.16, -0.03, 0.19], "900 K": [-0.46, -0.28, -0.09, 0.17]}, "conductivity_mass_in_electron_masses": {"300 K": [null, null, null, 1.3], "600 K": [null, null, null, 1.3], "900 K": [1.3, 1.3, 1.3, 1.3]}, "seebeck_mass_in_electron_masses": {"300 K": [2.1, 2.1, 2.0, 1.5], "600 K": [1.8, 1.8, 1.8, 1.6], "900 K": [1.7, 1.7, 1.7, 1.5]}, "highest_power_factor_over_relaxation_time_1e10_W_per_m_K2_s": {"300 K": null, "600 K": null, "900 K": 34}, "doping_at_that_power_factor_per_cm3": {"300 K": null, "600 K": null, "900 K": 6e+20}, "seebeck_coefficient_at_that_power_factor_microvolt_per_K": {"300 K": null, "600 K": null, "900 K": -155}, "gap_of_these_bands_eV": 3.34}, "ground_state": {"method": "r²SCAN", "program": "dft", "energy_above_hull_meV_per_atom": 0, "magnetic_order": "none"}, "notes_on_the_results": {"notes": ["The bands have a gap of 3.34 eV, against a gap of 3.34 eV without spin–orbit coupling.", "Within 0.3 eV of their bottom, the conduction bands have minima at Γ (one valley) and at the zone-boundary point k = (0, 0.5, 0) (one valley, 0.24 eV higher). Here k is in the reciprocal axes of the conventional cell. Valleys with a barrier of under 15 meV between them count as one. Where two bands cross, the interpolation can make the crossing look like a valley.", "The sums count the calculated bands' states within 1.2 eV of the band edges, with BoltzTraP2's limit on the Fermi function's argument (fd._FD_XMAX) set to 60. For the second set, our script finds the mean squared velocity at each energy in bins of 0.005 meV, on up to eight randomly shifted k-meshes.", "BoltzTraP2 interpolated the bands from 483 k-points that symmetry leaves distinct, and misses further points near the edges by about 1 meV. The crystal's lattice planes lie up to 9.4 Å apart, so each k-point near a band edge was put on a line of 12 across the zone, at right angles to those planes. As a check, the sums were repeated with lines of half as many, and with a Fourier series that is smoother from one line to the next, each time with other random shifts. That changes the given tables of Seebeck coefficients and conductivities by 5% or less, with a coefficient's size taken as at least 86 μV/K and at most 500. Any that it changes by over 5%, or doesn't give, is null, as is an axis's coefficient wherever its conductivity is. So is any mass or power factor that rests on one, or itself changes by over 10%, or whose best doping isn't settled."]}, "run_times": {"this_property": ["r²SCAN+SOC single point with band energies, 5 runs (30 atoms, 24 k-points): from 63 s (bands at 26 k-points) to 3.7 min (bands at 126 k-points) on 16 vCPUs, summing to 13 min.", "BoltzTraP2, band interpolation and Boltzmann transport, 3 runs (30 atoms, 30 bands): from 29 s to 44 s (both of those: 483 irreducible k-points) on 4 vCPUs (AMD EPYC), summing to 1.9 min.", "BoltzTraP2, band interpolation and search for valleys (30 atoms, 30 bands, 237 irreducible k-points): 5 s on 4 vCPUs (AMD EPYC).", "Together these used 3.7 vCPU-hours."]}}